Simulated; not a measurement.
{"film": "amorphous In–Ga oxide (In:Ga = 1:1)", "defect": "one H in an oxygen vacancy", "series": "Single H atoms in oxygen vacancies in amorphous In–Ga oxide (In:Ga = 1:1), from site to site", "method": "Plane-wave PAW DFT in our DFT code, at the one k-point (¼, ¼, ¼) and at the film's own fixed lattice. r²SCAN found the structures, with the middle of a smooth cutoff at 330 eV in the searches and then at 540 eV. HSE06, DD-PBE0 and HISS are single points at those structures, at 510 eV. DD-PBE0 has 1/ε∞ = 0.275 of exact exchange, by the film's calculated ε∞, and HISS is a double range-separated hybrid. An even number of electrons was relaxed without spin, and then tested for a lower magnetic state in r²SCAN, but in the hybrids only at saddles with a narrow gap. \"HSE06, relaxed\" is no single point, but has each structure converged again in HSE06. At each charge DFT relaxed starting structures about the site, and for a full shell that stayed there a learned potential proposed more. The lowest form at the site was taken, which needn't be the lowest in the cell. Where hops were searched, it then settled, step by step, into any lower minimum that it reaches with its electrons kept, either over less than 0.2 eV or, if that minimum is no hop away, by a way no higher than its lowest hop. Values are for the settled form unless they say otherwise. Only forms with the H on metal were searched, and a hydroxyl beside trapped electrons may lie lower. Further electrons count as the defect's if a metal within 4.2 Å of the H has a good share of them, so their trap may be a new bond beside it. Some starts at −1 moved metals or an O by 1 to 3 Å to make room for one, and how fast such a form arises is unknown. The learned potential followed up only the first round of those starts, and only where that gave a new or lower form. A formation energy has the Fermi level at the conduction edge, counts O from ½O₂ and H from ½H₂ at rest, and has Kumagai and Oba's correction for a charge's images. A level (q/q′) is the Fermi level at which those charges tie. Levels are counted from the same method's conduction edge in the perfect cell, with its atoms at rest, so a negative one is in the gap and a positive one in the band. That edge is at Γ, from a 2×2×2 mesh. Electrons that spread over more than a quarter of the atoms are the band's, and give no value. Atoms' shares and charges, lengths and harmonic wavenumbers are r²SCAN's. A free energy adds the ideal gas and three modes for each atom that comes or goes, and no other change in the film's vibrations or edges. To see whether the glass itself had relaxed, each full shell's form was undone, with any missing O put back in the best of up to 25 holes. A form one hop away wasn't, and may include such a gain. It's the end of one of the lowest few hops, and others may end lower. In, Ga and Zn count as bonded to O within 2.65, 2.35 and 2.5 Å, and to H within 2.45, 2.2 and 2.25. A bond to O is broken or made if it passes that by 0.15 Å on both sides. Coordinates are in Å from the O, the vacant site, the H or the middle of two H.", "film's_making": "The film is modelled by 8 cubic, periodic and stoichiometric cells of 180 atoms, with no surface and no hydrogen of their own. A learned potential cooled each from a melt, at 10 K/ps from 1,900 to 700 K, at no pressure. r²SCAN relaxed the cells to zero pressure, though a cube keeps a shear stress of about 1 GPa, and aged them: it put a vacancy (neutral, and +2) or a proton at each O, or a hydride beside each metal atom, relaxed, undid that and relaxed again, and kept any form that was over 0.04 eV lower with no O–O or metal–metal bond. A wider search can still find lower ones. A sputtered or ALD film isn't made so, and its structure may differ.", "known_errors": "At 34 sites r²SCAN's search was repeated with twice the effort and another seed. Of their 60 forms, 49 kept their energy within 0.05 eV. Seven came out lower, by up to 0.4 eV (about 30% of r²SCAN's gap), and four higher, by up to 0.75. Forms in five compositions were relaxed again in cells eight times as large, in r²SCAN at the lower cutoff and with no new search. Some bare vacancies then gave their electrons to the band, and fell by 0.4 to 1.5 eV (30% of r²SCAN's gap or more), so the small cell can hold forms that a film wouldn't. They were all three neutral ones whose filled level lay within 0.3 eV of the conduction edge, three of 13 from there to 0.7, and seven of nine at +1 within 0.6, but none of 13 deeper forms. With electrons kept at the defect, 39 levels moved by 0.05 eV (root mean square; 4% of that gap), and 81 formation energies by 0.06, but 20 others, in which more than five atoms move over 0.5 Å, by 0.18 (15%). At the same structures, 16 r²SCAN levels differed in VASP by 0.04 eV, and 40 formation energies by 0.07 (root mean squares; 3 and 5% of the gap). From each method's conduction edge, 29 levels lay on average 0.57 eV higher in r²SCAN than in the RPA with G₀W₀'s edge, and 0.40 higher in HSE06 (19 and 14% of G₀W₀'s gap). DD-PBE0's and HISS's differed from the RPA's by 2 and 5% of it (root mean squares), though their gaps are 17% wider. Those tests were made before starts that rearrange the film were added at −1. With about twice the starts, that form's energy then stayed within 0.05 eV at 11 of 16 sites, fell at two, by up to 0.7 eV (about half of r²SCAN's gap), and rose at three, by up to 0.5. In cells eight times as large, 20 forms with two electrons trapped beside one H were relaxed again too. Five of the nine whose filled level lay over r²SCAN's conduction edge or within 0.3 eV of it gave them to the band, but none of 11 deeper ones. With their electrons kept, their levels moved by 0.05 eV (root mean square; 3% of r²SCAN's gap). ", "lab_check": "We found no measured thermodynamic level or formation energy of this defect in an amorphous film, so those and their trends with composition are unchecked. In crystalline ZnO, r²SCAN makes H on an O site a shallow donor, as is observed. Five of hydrogen's harmonic wavenumbers in crystalline ZnO and In₂O₃ were 5.3% from measured ones in r²SCAN (root mean square, with the stretches' anharmonicity taken out), which just misses our bar of 5%. This defect's two were 8% low and 5% high. HSE06's gap of amorphous InGaZnO₄ is 21% under measured ones, and DD-PBE0's and HISS's are 8 to 9% over.", "cell": {"atoms": "In36 Ga36 O108", "side_Å": 13.23, "film's_density_g/cm³": 6.02}, "site": "cell 6, site 109 (InGa2), an O that was chosen at random, apart from its cell's others", "that_O_in_the_perfect_film": {"its_metals_(and_how_many_O_each_has)": "Ga at 1.83 Å (4 O), Ga at 1.85 Å (4 O), In at 2.21 Å (6 O)", "Bader_charge_e": -1.3, "electron's_potential_energy_over_the_mean_at_O_eV": -0.13, "atoms_within_3.5_Å_xyz": "O 0.00 0.00 0.00; Ga 1.78 -0.34 0.32; Ga -1.26 0.97 0.95; In 0.07 -0.61 -2.12; O 2.25 -0.40 -1.50; O -0.10 1.54 -2.33; O -2.33 -0.48 1.56; O 1.90 -1.85 1.37; O -0.11 3.07 0.32; O -2.43 1.91 -0.21; O -1.26 1.70 2.65; O -1.72 -2.66 -1.19; O 1.30 -0.01 3.18; O 3.26 0.35 1.14"}, "cell's_gap_eV": {"r²SCAN": 1.8, "HSE06": 2.84, "DD-PBE0": 3.78, "HISS": 3.79, "HSE06, relaxed": 2.9}, "calculated_static_permittivity_in_the_correction": 12.9, "charges": [{"charge": "+1", "starting_structures": "28", "hydrogen_is": "H on metal", "hydrogen": [{"nearest_O_Å": 2.774, "its_metals": "Ga at 1.55 Å (3 O)", "Bader_charge_e": -0.37}], "from_the_chosen_site_Å": 0.96, "film's_change": {"furthest_move": "O by 1.58 Å", "move_over_0.5_Å": "8 O, 1 Ga and 2 In", "bonds_broken": "5 In–O and 1 Ga–O", "bonds_made": "8 In–O and 1 Ga–O"}, "atoms_within_3.5_Å_xyz": "H 0.00 0.00 0.00; Ga -0.40 1.45 0.37; O -1.02 -1.93 -1.71; In 0.64 -0.76 -2.66; O -0.63 1.80 2.13; In -2.35 -1.66 -0.13; O -1.91 2.10 -0.61; O 0.32 1.41 -2.55; O 0.50 3.07 -0.22; O 2.53 -1.84 0.77; O 2.59 -0.12 -2.01; O 2.05 0.11 2.57; O -2.93 -0.80 1.63", "H's_wavenumbers_cm⁻¹": [1947, 644, 518], "formation_energy_eV": {"r²SCAN": 3.06, "HSE06": 3.22, "DD-PBE0": 3.64, "HISS": 3.87, "HSE06, relaxed": 3.29}, "of_which_the_images'_correction_in_r²SCAN_eV": 0.07, "to_add_for_a_free_energy_eV": {"note": "Those two gases can't be in equilibrium together. In H₂, water sets a far lower potential for O, which wasn't calculated."}}, {"charge": "0", "starting_structures": "10, of which 9 gave electrons to the conduction band", "hydrogen_is": "H on metal", "hydrogen": [{"nearest_O_Å": 2.673, "its_metals": "Ga at 1.60 Å (3 O)", "Bader_charge_e": -0.44}], "trapped_electrons": {"of_the_highest_filled_level": "In with 4 O has 20% (and gains 0.38 e), Ga with 3 O has 17% (and gains 0.38 e)", "closest_of_those_metals": "In–Ga at 2.82 Å, against 4.91 in the perfect film"}, "from_the_chosen_site_Å": 0.72, "film's_change": {"furthest_move": "In by 2.37 Å", "move_over_0.5_Å": "1 In, 1 Ga and 1 O", "bonds_broken": "4 In–O and 2 Ga–O", "bonds_made": "3 In–O"}, "trapped_electrons'_Kohn–Sham_level_eV": {"r²SCAN": -0.63, "HSE06": -1.28, "DD-PBE0": -2.16, "HISS": -1.97, "HSE06, relaxed": -1.23}, "formation_energy_eV": {"r²SCAN": 6.37, "HSE06": 6.35, "DD-PBE0": 6.4, "HISS": 6.72, "HSE06, relaxed": 6.36}}, {"charge": "−1", "starting_structures": "66, of which 31 gave electrons to the conduction band, 3 trapped their charge elsewhere in the film and 3 went to another place or bonding", "hydrogen_is": "H on metal", "hydrogen": [{"nearest_O_Å": 2.772, "its_metals": "Ga at 1.56 Å (3 O)", "Bader_charge_e": -0.4}], "trapped_electrons": {"of_the_highest_filled_level": "Ga with 3 O has 22% (and gains 0.68 e), In with 4 O has 19% (and gains 0.51 e)", "closest_of_those_metals": "Ga–In at 2.66 Å, against 4.16 in the perfect film"}, "from_the_chosen_site_Å": 1.28, "film's_change": {"furthest_move": "O by 1.54 Å", "move_over_0.5_Å": "7 O and 2 In", "bonds_broken": "3 In–O and 1 Ga–O", "bonds_made": "5 In–O and 1 Ga–O"}, "atoms_within_3.5_Å_xyz": "H 0.00 0.00 0.00; Ga -0.25 1.51 0.28; In -2.01 -1.67 -0.30; O -0.33 1.82 2.06; O -0.71 -1.97 -1.91; O -1.66 2.17 -0.78; O 0.72 1.33 -2.52; Ga 2.97 0.11 -0.39; O -2.59 -0.79 1.49; In 0.92 -0.79 -2.87; O 2.78 -1.54 0.52; O 0.69 3.15 -0.27; O -0.19 -0.94 3.31; O 2.44 0.15 2.45; In -1.68 0.40 3.01", "H's_wavenumbers_cm⁻¹": [1880, 665, 551], "trapped_electrons'_Kohn–Sham_level_eV": {"r²SCAN": -0.64, "HSE06": -1.26, "DD-PBE0": -2.12, "HISS": -1.84, "HSE06, relaxed": -1.34}, "formation_energy_eV": {"r²SCAN": 4.87, "HSE06": 4.74, "DD-PBE0": 4.4, "HISS": 4.91, "HSE06, relaxed": 4.71}, "of_which_the_images'_correction_in_r²SCAN_eV": 0.09, "to_add_for_a_free_energy_eV": {"note": "Those two gases can't be in equilibrium together. In H₂, water sets a far lower potential for O, which wasn't calculated."}}], "level_(+1/−1)_from_the_conduction_edge_eV": {"r²SCAN": 0.9, "HSE06": 0.76, "DD-PBE0": 0.38, "HISS": 0.52, "HSE06, relaxed": 0.71}, "stable_charge_at_the_conduction_edge,_before_any_hop": {"r²SCAN": "+1", "HSE06": "+1", "DD-PBE0": "+1", "HISS": "+1", "HSE06, relaxed": "+1"}, "those_methods_agree_on_it": true, "formation_energy_of_this_site's_vacancy_with_no_H,_before_any_settling_elsewhere,_by_charge_eV": {"+2": {"r²SCAN": 3.06, "HSE06": 3.43, "DD-PBE0": 4.3, "HISS": 4.68, "HSE06, relaxed": 3.54}, "0": {"r²SCAN": 3.85, "HSE06": 3.82, "DD-PBE0": 3.9, "HISS": 4.41, "HSE06, relaxed": 3.82}}, "energy_of_filling_it_from_H₂,_for_each_H,_with_electrons_at_the_conduction_edge_eV": {"from charge 0 to +1": {"r²SCAN": -0.78, "HSE06": -0.6, "DD-PBE0": -0.26, "HISS": -0.54, "HSE06, relaxed": -0.53}, "from charge +2 to +1": {"r²SCAN": 0.01, "HSE06": -0.2, "DD-PBE0": -0.66, "HISS": -0.81, "HSE06, relaxed": -0.25}}, "notes": ["At charge +1, the film doesn't go back once the defect is undone, but in r²SCAN stays 0.29 eV over where it began.", "At charge 0, the program warns of unconfirmed_state in r²SCAN, HSE06, DD-PBE0, HISS and relaxed HSE06.", "At charge 0, the form given is a separate and much higher structure, and not the lowest charge's form with one electron fewer, so no level is taken from it.", "At charge −1, a start whose charge was trapped further off, and so doesn't count as this defect's, lay 0.3 eV lower in the search.", "At charge −1, the film doesn't go back once the defect is undone, but in r²SCAN stays 0.29 eV over where it began."], "note_on_the_runs": "A run of rough relaxations has up to four, with the time of all and the steps of the longest.", "run_times": ["rough r²SCAN relaxations of a search, in our DFT code, 18 runs (180 atoms): 53 to 916 s each on 8 vCPUs (AMD EPYC, Intel Xeon).", "relaxations with a learned potential, and not DFT, 2 runs (180 atoms): 3 to 9 s each on one shared H100.", "rough r²SCAN relaxations of a search, in our DFT code, 48 runs (180 atoms): 117 to 2,372 s each on 4 vCPUs (AMD EPYC, AMD EPYC 9755, Intel Xeon).", "r²SCAN relaxation and single point, in our DFT code, 6 runs (180 atoms): 208 to 2,981 s each on 8 vCPUs (AMD EPYC, AMD EPYC 9755, Intel Xeon).", "single points in HSE06, DD-PBE0, HISS, with the search for lower states, in our DFT code (180 atoms): 1,061 s on 16 vCPUs (AMD EPYC).", "HSE06 relaxation and single point, in our DFT code (180 atoms): 491 s on 16 vCPUs (AMD EPYC).", "single points in HSE06, DD-PBE0, HISS, with the search for lower states, in our DFT code, 2 runs (180 atoms): 40 to 186 s each on one H100.", "HSE06 relaxation and single point, in our DFT code, 2 runs (180 atoms): 22 to 76 s each on one H100.", "r²SCAN force constants by finite differences, in our DFT code, 3 runs (180 atoms): 228 to 323 s each on 8 vCPUs (AMD EPYC, AMD EPYC 9755).", "the molecule O₂ in each method, in our DFT code (2 atoms): 256 s on 8 vCPUs (AMD EPYC).", "the molecule H₂ in each method, in our DFT code (2 atoms): 149 s on 8 vCPUs (AMD EPYC).", "single points in HSE06, DD-PBE0, HISS, with the search for lower states, in our DFT code (180 atoms): 57 s on one H200.", "HSE06 relaxation and single point, in our DFT code (180 atoms): 28 s on one H200.", "single points in r²SCAN, HSE06, DD-PBE0, HISS, with the search for lower states, in our DFT code (180 atoms): 139 s on one H200.", "single points in HSE06, with the search for lower states, in our DFT code (180 atoms): 39 s on one H200."]}